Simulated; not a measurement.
{"formula": "SrAgSn2", "space_group": "Cmcm", "property": "orbital make-up of the electronic states", "method": {"name": "r²SCAN, with Löwdin's projections of the states", "program": "our DFT code", "known_error": "In our tests on 61 crystals, our DFT code and VASP agreed within 0.05 eV on a centre and 1 point on a share nine times in ten, but another choice of orbitals often changes a share by 10 to 60% of itself, and typically moves a centre by 0.1 eV, or by 0.3 for an early metal's d and 0.7 for a metal's p."}, "notes": ["Our DFT code projects the states on free atoms' orbitals, made orthogonal by Löwdin's method, and our own script averages over energy, so counts and shares are approximate.", "A shell's centre is the mean energy of the middle 80% of its filled states, over all its element's atoms, and its marks are the means around their 10% and 90% points. Its count includes its share of the bonds, so a formally empty shell has one too.", "Energies are from the Fermi level, and states are counted down to −12 eV, or −17 for Sn 5s and Sn 5p. A shell may have gaps between its marks, so its centre is a mean and needn't be a level. Weight in a distant band can pull a mark far out, and the centre too.", "Densities of states are of both spins, and are converged to about 5%, except beside narrow peaks and in dips. Those at the Fermi level are averaged over about 0.1 eV, so beside a steep edge they take in its tail.", "The rest of the states lies in shells that aren't named, such as most elements' outer s, or in no orbital, as between the atoms. Most metals' empty p shells aren't projected on, so their neighbours' counts and shares take in part of that weight.", "The empty d shell of Sr is projected on for the shares, and not for the counts.", "The d shell of Sr is wide enough to take in part of the neighbours' states, so its weight at the Fermi level can be too high.", "These states are calculated without spin–orbit coupling, which would split Sn 5p."], "caution": "The crystal's structure or ground state is in some doubt; see the notes after the results.", "structure": {"cell": {"a": 4.8, "b": 11.925, "c": 7.506}, "sites": [["Sr", "4c", 0, 0.0858, 0.25], ["Ag", "4c", 0, 0.8058, 0.25], ["Sn", "8f", 0, 0.3742, 0.0516]], "relaxed_in": "r²SCAN", "starting_structure": "a calculated one from the Alexandria database"}, "values": {"filled_shells": {"Ag 4d": {"electrons_per_atom": 9.8, "centre_eV": -5.19, "lower_mark_eV": -5.7, "upper_mark_eV": -4.5}, "Sn 5s": {"electrons_per_atom": 1.6, "centre_eV": -7.28, "lower_mark_eV": -9.4, "upper_mark_eV": -2.5}, "Sn 5p": {"electrons_per_atom": 3.1, "centre_eV": -2.64, "lower_mark_eV": -6.2, "upper_mark_eV": -0.6}}, "states_at_the_fermi_level_per_eV_per_atom": 0.39, "mean_states_per_eV_per_atom_in_ranges_from_the_fermi_level": {"−1.5 to 0 eV": 0.38, "−0.3 to 0 eV": 0.43, "0 to 0.3 eV": 0.34, "0 to 1.5 eV": 0.41}, "shares_at_the_fermi_level_percent": {"Sn 5p": 53, "Sr 4d": 29, "Sn 5s": 7, "Ag 4d": 4, "the rest": 7}, "states_at_the_fermi_level_per_eV_per_atom_of_its_element": {"Sr 4d": 0.46, "Ag 4d": 0.067, "Sn 5s": 0.052, "Sn 5p": 0.42}}, "ground_state": {"method": "r²SCAN", "program": "our DFT code", "energy_above_hull_meV_per_atom": 65, "magnetic_order": "none"}, "notes_on_the_results": {"notes": ["Within 1.5 eV of the Fermi level the density of states, per eV and atom and averaged over about 0.1 eV, is highest (0.62) at +1.10 eV. Within 1.5 eV of the Fermi level it is lowest (0.28) at +0.45 eV.", "The remaining notes are on the crystal's structure and ground state.", "Another structure of this formula, one built by analogy with a form of SrCuSn₂, in space group Cmcm too but with its atoms arranged differently, lies 60 meV per atom below the crystal."]}, "run_times": {"this_property": ["Our DFT code, r²SCAN single point with density of states, 2 runs (8 atoms, 320 k-points, 2,025-point k-mesh for the density of states): 21 to 26 s each on 16 vCPUs (AMD EPYC).", "Of these, the runs added for the analysis of the shells (methods run: r²SCAN) used 5.6 vCPU-minutes.", "Of these, the runs added for the analysis of the Fermi level (methods run: r²SCAN) used 6.9 vCPU-minutes.", "A calculation may also rest on runs that weren't added for it."]}}